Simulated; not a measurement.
{"formula": "GdTl", "space_group": "P4/mmm", "property": "magnetic ground state among collinear orders", "method": {"name": "r²SCAN", "program": "dft", "known_error": "On compounds whose moments are Gd's in our tests, it told rightly whether a magnet has a net moment or is an antiferromagnet in 74 of 88, and gave a net moment to 14 of the 68 antiferromagnets. Its competing phases and elements may have used one too. Put on one zero, their energies agreed within 0.13 meV per atom in nine of ten, but about one magnetic run in fifty ended in another state."}, "notes": ["The moments are spins alone, and a site's is that within a sphere whose radius is about 0.4 of its atom's shortest bond.", "The values with spin–orbit coupling rest on a further run, with no atom moved and the spins started along c. All the others leave it out.", "r²SCAN can choose the wrong magnetic order in a metal."], "caution": "Some of these results are doubtful; see the notes after them.", "structure": {"cell": {"a": 3.482, "c": 4.523}, "sites": [["Gd", "1a", 0, 0, 0], ["Tl", "1d", 0.5, 0.5, 0.5]], "relaxed_in": "r²SCAN", "starting_structure": "a calculated one from the Materials Project"}, "values": {"magnetic_order": "antiferromagnetic", "kind_of_order_is_decided_in_this_method": true, "net_moment_μB_per_formula_unit": 0.0, "site_moments_μB": {"Gd": [7.45, -7.45]}, "with_spin_orbit": {"sizes_of_spin_moments_μB": {"Gd": 7.42}}, "without_it_on_the_same_k_points": {"sizes_of_spin_moments_μB": {"Gd": 7.45}}, "list_of_orders_from_another_structure_or_filling": [{"order": "the ground state's order (spins opposed in 1/3 of the Gd–Gd pairs at 3.82 Å)", "energy_meV_per_magnetic_atom": -28}, {"order": "parallel spins", "energy_meV_per_magnetic_atom": 0}, {"order": "spins opposed in 2/3 of the Gd–Gd pairs at 3.82 Å", "energy_meV_per_magnetic_atom": 38}, {"order": "spins opposed in all of the Gd–Gd pairs at 3.82 Å", "energy_meV_per_magnetic_atom": 73}]}, "ground_state": {"method": "r²SCAN", "program": "dft", "energy_above_hull_meV_per_atom": 0}, "notes_on_the_results": {"notes": ["By their coarse meshes of k-points, the list's energies can be several meV off.", "The runs in the list of orders had another structure, spin state or filling of the orbitals than the ground state, so their energies don't measure the coupling of its spins.", "The crystal's relaxation began in space group Pm-3m with 2 atoms in the primitive cell, and didn't keep that symmetry.", "Learned potentials relaxed some other structures of this formula and put them higher, and DFT didn't calculate them, so one may still be lower.", "Spins are parallel out to 3.48 Å, and opposed in all of the Gd–Gd pairs at 4.52 Å and in none at 4.92 Å. The spins form alternating (001) layers, 4.5 Å apart. In the usual cubic axes of the undistorted crystal, they are (100) layers.", "This is the lowest state found from four collinear starts. The list's distances and energies, per Gd, are from rougher runs with fewer k-points, on the structure to which parallel spins first relaxed. With the two compared states relaxed and with the full k-points, this state lies 36 meV per Gd below parallel spins.", "Parallel spins gain 49 meV per Gd by a distortion that changes the crystal's symmetry, to which an opposed order led, and the comparison allows for that."]}}